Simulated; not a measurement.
{"formula": "YOF", "space_group": "Pnma", "property": "spin–orbit splittings at the band edges", "method": {"name": "r²SCAN with spin–orbit coupling", "program": "dft", "known_error": "In our tests on 11 semiconductors with no atom heavier than tellurium, r²SCAN's split-off energies were typically 5% under the measured ones (in Carrier and Wei, arXiv:cond-mat/0403409), while its gaps are usually too narrow, and its spin splittings have had only one test against measurement (Sakano et al., arXiv:1205.3005)."}, "notes": ["The bands, and so the gap, were made self-consistent with spin–orbit coupling, with no atom moved.", "The crystal has an inversion, which with time reversal keeps every level twofold, so no band's spins are split.", "Coordinates of k are in the reciprocal axes of the conventional cell.", "The remaining notes are on the crystal's structure and ground state.", "The gap in r²SCAN is typically 20 to 30% too narrow, by our tests."], "values": {"r²SCAN_gap_without_the_coupling_eV": 6.01, "r²SCAN_gap_with_the_coupling_eV": 6.01, "valence_top_at": "near k = (0, 0, 0.17)", "conduction_bottom_at": "near k = (0, 0.46, 0)", "valence_spin_splitting_meV": 0, "valence_spin_splitting_coefficient_α_eV_Å": 0, "conduction_spin_splitting_meV": 0, "conduction_spin_splitting_coefficient_α_eV_Å": 0}, "measured": ["Measured on YOF (R-3m): band gap 7.2 eV (powder)."], "structure": {"cell": {"a": 7.617, "b": 3.798, "c": 5.41}, "sites": [["Y", "4c", 0.128, 0.25, 0.2118], ["O", "4c", 0.3605, 0.25, 0.4831], ["F", "4c", 0.3939, 0.25, 0.9834]], "relaxed_in": "r²SCAN", "starting_structure": "a calculated one from the Open Quantum Materials Database"}, "ground_state": {"method": "r²SCAN", "program": "dft", "energy_above_hull_meV_per_atom": 13, "magnetic_order": "none"}, "notes_on_the_results": {"notes": ["Without the coupling, neither edge is a threefold level that lies clear of the other bands, so no split-off energy is given.", "The remaining notes are on the crystal's structure and ground state.", "The crystal lies 13 meV per atom above another structure of this formula, a measured one (COD 2106385) in space group R-3m."]}, "run_times": {"this_property": ["r²SCAN+SOC single point with band energies (12 atoms, 60 k-points, with a search for the band edges over many further k-points): 8 s on 16 vCPUs (AMD EPYC)."]}}